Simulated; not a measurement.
{"formula": "KHgScBr6", "space_group": "P-31c", "property": "relaxed structure and formation energy", "method": {"name": "r²SCAN+rVV10", "program": "dft"}, "notes": ["A learned potential took the relaxation's first steps, and DFT finished it. No distortion of lower symmetry was looked for, except any that an order of spins or orbitals brings, so the crystal may be unstable against one.", "The values with spin–orbit coupling rest on a further run, with no atom moved. All the others leave it out.", "The hull is built from a list of measured and predicted phases of these elements, in the same method. Most of those were relaxed by a learned potential and then loosely by DFT, which in a few left the potential's cell as it was.", "In our tests the cohesive energies of 22 transition metals missed by 0.4 eV per atom on average, and a compound carries its elements' errors in proportion.", "Our list of phases has no other structure of this formula, so none was compared.", "The gap of a halide in r²SCAN+rVV10 is typically 25 to 35% too narrow, by our tests."], "structure": {"cell": {"a": 7.079, "c": 13.723}, "sites": [["K", "2b", 0, 0, 0], ["Hg", "2c", "1/3", "2/3", 0.25], ["Sc", "2d", "2/3", "1/3", 0.25], ["Br", "12i", 0.0168, 0.3796, 0.6356]], "relaxed_in": "r²SCAN+rVV10", "before_relaxation": {"source": "a calculated one from the Alexandria database", "space_group": "P-31c", "cell": {"a": 7.194, "c": 14.434}, "sites": [["K", "2b", 0, 0, 0], ["Hg", "2c", "1/3", "2/3", 0.25], ["Sc", "2d", "2/3", "1/3", 0.25], ["Br", "12i", 0.0194, 0.3823, 0.6404]]}}, "values": {"formation_energy_eV_per_atom": -1.464, "energy_above_hull_meV_per_atom": 37, "cohesive_energy_eV_per_atom": 3.1, "band_gap_eV": 2.54, "gap_is_direct": true, "least_direct_gap_eV": 2.54, "density_g_per_cm3": 4.26, "volume_Å3_per_atom": 33.08, "magnetic_order": "none", "formation_energy_with_spin_orbit_eV_per_atom": -1.458, "band_gap_with_spin_orbit_eV": 2.45, "least_direct_gap_with_spin_orbit_eV": 2.45, "dimensions_of_bonding": 3, "is_polar": false, "nearest_neighbours_Å": {"Sc–Br": 2.66, "Hg–Br": 2.81, "K–Br": 3.22}, "neighbours": {"K": "6 Br at 3.22 Å [KBr₆ octahedron]", "Hg": "6 Br at 2.81 Å [HgBr₆ octahedron, angles 80 to 97°]", "Sc": "6 Br at 2.66 Å [ScBr₆ octahedron, angles 86 to 97°]", "Br": "1 Sc at 2.66 Å, 1 Hg at 2.81 Å (Sc–Br–Hg 97°) and 1 K at 3.22 Å"}, "lowest_mixture_of_other_formulas": [{"formula": "K3ScBr6", "space_group": "P2_1/c", "share_of_atoms": 0.37, "formation_energy_eV_per_atom": -2.0, "structure_is_by_analogy": true}, {"formula": "HgBr2", "space_group": "Cmc2_1", "share_of_atoms": 0.333, "formation_energy_eV_per_atom": -0.542, "structure_is_from": "the Materials Project"}, {"formula": "ScBr3", "space_group": "R-3", "share_of_atoms": 0.296, "formation_energy_eV_per_atom": -1.954, "structure_is_by_analogy": true}], "energy_above_that_mixture_meV_per_atom": 37}, "notes_on_the_results": {"notes": ["Through its 6 Br, Hg shares edges with 3 Sc. Through its 6 Br, Sc shares edges with 3 Hg. That count leaves out K.", "The formation energy is relative to bcc K, solid Hg, hcp Sc (ferromagnetic in r²SCAN+rVV10, unlike the real metal; the moments lower that metal by about 40 meV per Sc atom) and solid Br₂.", "No moments survive from a start with parallel spins.", "The band gap is direct, at Γ."], "on_the_method": {"known_error": "On compounds with a large volume per atom in our tests, it missed measured formation enthalpies by 0.06 eV per atom and volumes by 1.7% on average. Its competing phases and elements may have used any of our builds. Put on one zero, their energies agreed within 0.13 meV per atom in nine of ten, but about one magnetic run in fifty ended in another state."}}, "run_times": {"relaxation_and_ground_state": ["The learned potential PET-MAD, first guess at the structure, which DFT may not use (18 atoms): 9 s on 4 vCPUs (AMD EPYC).", "r²SCAN+rVV10 single point, 2 runs (18 atoms): 10 s (75 k-points) and 16 s (32 k-points, spin-polarised) on 16 vCPUs (Intel Xeon).", "r²SCAN+rVV10 single point (18 atoms, 12 k-points): 17 s on 4 vCPUs (Intel Xeon).", "r²SCAN+rVV10 relaxation (18 atoms, 32 k-points, 6 steps): 21 s on 16 vCPUs (Intel Xeon).", "r²SCAN+rVV10 single point with band energies, 2 runs (18 atoms, 32 k-points): 14 s (bands at 16 k-points) and 19 s (bands at 28 k-points) on 16 vCPUs (Intel Xeon).", "r²SCAN+rVV10+SOC single point with band energies (18 atoms, 12 k-points, bands at 9 k-points): 21 s on 16 vCPUs (Intel Xeon).", "Together these used 29 vCPU-minutes."]}}